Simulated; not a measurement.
{"formula": "MgInAlS4", "space_group": "Imma", "property": "band gap", "method": {"name": "HSE06, without phonons or spin–orbit coupling, but for the values that name the coupling", "program": "dft", "known_error": "In our tests on 150 semiconductors to which it gave 1 to 4 eV, HSE06 missed the measured gap by 0.3 eV on average, and was up to about 1 eV too narrow in ionic ones."}, "structure": {"cell": {"a": 7.347, "b": 7.442, "c": 10.423}, "sites": [["Mg", "4c", 0.25, 0.25, 0.25], ["In", "4a", 0, 0, 0], ["Al", "4e", 0, 0.25, 0.6333], ["S", "8h", 0, 0.0076, 0.2493], ["S", "8i", 0.249, 0.25, 0.4969]], "relaxed_in": "r²SCAN", "starting_structure": "a calculated one from the Alexandria database"}, "values": {"band_gap_eV": 2.07, "gap_type": "direct", "valence_top_at": "Γ", "conduction_bottom_at": "Γ", "least_direct_gap_eV": 2.07, "band_gap_with_spin_orbit_eV": 2.07}, "ground_state": {"method": "r²SCAN", "program": "dft", "energy_above_hull_meV_per_atom": 34, "band_gap_eV": 1.54, "magnetic_order": "none"}, "notes_on_the_results": {"notes": ["Spin–orbit coupling doesn't change the gap in r²SCAN on this structure, and so is taken not to change HSE06's."]}, "run_times": {"this_property": ["HSE06 single point with band energies (14 atoms, 3×3×3 k-mesh, bands at 6 k-points): 11 s on 16 vCPUs (AMD EPYC).", "r²SCAN+SOC single point with band energies (14 atoms, 3×3×3 k-mesh, with a search for the band edges over many further k-points): 9 s on 16 vCPUs (AMD EPYC).", "Together these used 5.3 vCPU-minutes.", "Of these, the runs added for a study of the band edges with spin–orbit coupling (methods run: r²SCAN+SOC) used 2.4 vCPU-minutes.", "A calculation may also rest on runs that weren't added for it."]}}